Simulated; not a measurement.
{"formula": "MgCO3", "space_group": "R-3c", "property": "a first look at the mean thermal expansion and, from orthorhombic up, each axis's", "method": {"name": "quasi-harmonic phonons in a learned potential, starting from the crystal as relaxed in r²SCAN", "program": "the learned potential PET-OMat", "settings": {"potential": "PET-OMat"}, "run_in": "PET-OMat", "by_quantity": ["bulk modulus: PET-OMat, Reuss's bound at 300 K, on a structure that the potential relaxed and DFT didn't", "Grüneisen parameter: PET-OMat, quasi-harmonic to first order, on a structure that the potential relaxed and DFT didn't, at 300 K", "heat capacity: PET-OMat, quasi-harmonic to first order, at constant pressure, on a structure that the potential relaxed and DFT didn't, at 300 K", "linear thermal expansion: PET-OMat, quasi-harmonic to first order, on a structure that the potential relaxed and DFT didn't, at 300 K; a mean over directions"], "in_general": "The potential, not DFT, relaxes the crystal, whose phonons are calculated with it pulled and pushed. Grüneisen's relation gives the expansion, at the volume of 0 K. A potential's phonons can change erratically with strain. Which axis expands most is often wrong. The potential gives the forces and stresses. Our own scripts relax the crystal and take its compliance and force constants by finite differences, phonopy interpolates those, and the scripts sum over the modes.", "caveats": ["The phonons are on a dense mesh, with the crystal pulled and pushed a little. The axes are those of its cell in R-3c, with a = 4.69 and c = 15.19 Å. The values along them are very unsure: the length of our pulls alone can part two equivalent directions by 10 × 10⁻⁶/K, as it did when hcp Zr was treated as orthorhombic. It leaves out electrons, spins, defects, melting and other changes of phase, and any anharmonicity beyond the modes' shift with strain.", "This first-order formula was chosen here over the full quasi-harmonic one because it matched measured expansions better, and this crystal may have been among those compared."]}, "values": {"mean_linear_thermal_expansion_at_300_K_by_a_learned_potential_in_10⁻⁶/K": 13.1, "mean_linear_thermal_expansion_from_300_to_1000_K_by_a_learned_potential_in_10⁻⁶/K": null, "mean_Grüneisen_parameter_at_300_K_by_a_learned_potential": 1.41, "thermal_pressure_coefficient_at_300_K_by_a_learned_potential_in_MPa/K": 3.7, "Reuss_bulk_modulus_at_300_K_by_a_learned_potential_in_GPa": "91.0 (and 101.2 at 0 K without vibrations)", "heat_capacity_at_constant_pressure_at_300_K_by_a_learned_potential_in_J/(K·mol_of_atoms)": 15.7, "thermal_expansion_along_a_at_300_K_by_a_learned_potential_in_10⁻⁶/K": 6.0, "thermal_expansion_along_b_at_300_K_by_a_learned_potential_in_10⁻⁶/K": 6.0, "thermal_expansion_along_c_at_300_K_by_a_learned_potential_in_10⁻⁶/K": 27.2}, "structure": {"cell": {"a": 4.636, "c": 14.949}, "sites": [["Mg", "6b", 0, 0, 0], ["C", "6a", 0, 0, 0.25], ["O", "18e", 0.277, 0, 0.25]], "relaxed_in": "r²SCAN", "starting_structure": "a measured one from the Crystallography Open Database"}, "notes_on_the_results": {"notes": ["Thermal expansion, quasi-harmonic to first order, in the learned potential PET-OMat, which learned PBE. The potential itself relaxed the crystal, to 9.65 Å³ per atom, and every value here is for that structure, which DFT didn't relax. The phonons are on a dense mesh, with the crystal pulled and pushed a little. The axes are those of its cell in R-3c, with a = 4.69 and c = 15.19 Å. The values along them are very unsure: the length of our pulls alone can part two equivalent directions by 10 × 10⁻⁶/K, as it did when hcp Zr was treated as orthorhombic. It leaves out electrons, spins, defects, melting and other changes of phase, and any anharmonicity beyond the modes' shift with strain.", "At 300 K the mean linear coefficient is 13.1 × 10⁻⁶/K: 6.0 across c and 27.2 along c. The mean coefficient is 4.7 at 100 K, 10.7 at 200 K, 14.2 at 400 K, 14.9 at 500 K and 15.6 at 700 K. By 1000 K its length along an axis has changed by over 1.7%, beyond which this first-order theory isn't trusted. At face value, and if the crystal stays solid, it gives an average of 15.2 from 300 to 1000 K, which isn't counted as a result. The modes and the stiffness are kept as at 0 K, so a real crystal's coefficient usually rises further when hot.", "At 300 K the coefficient is the mean Grüneisen parameter, 1.41, times the heat capacity, 2.62 J/(K cm³), over three times the bulk modulus, 94.4 GPa by Reuss's bound, all at the volume that zero-point motion gives at 0 K. The first two multiply to the thermal pressure coefficient, by which the pressure rises at fixed volume: 3.70 MPa/K.", "The lowest third of the modes, at 211 cm⁻¹ on average and with 64% of their kinetic energy on O, have a Grüneisen parameter of 1.16, and add 5.3 × 10⁻⁶/K to the mean coefficient. For the middle third (398 cm⁻¹, 62% on O) those are 2.03 and 7.5, and for the highest (1096 cm⁻¹, 54% on O) 0.25 and 0.2.", "If the cell were held, the thermal pressure would grow by 2.95 across c and 4.41 along c, in MPa/K. The compliances that turn that into strain, at the volume of 0 K, are S₁₁ + S₁₂ = 3.66, S₁₃ = −1.09 and S₃₃ = 7.63 per TPa.", "Zero-point motion changes the static crystal's volume by +1.27%, and warming to 300 K by a further +0.65%. That takes the bulk modulus from the static crystal's 101.2 GPa to 91.0. The heat capacity at 300 K is 15.4 J/(K·mol of atoms) at constant volume, and 15.7 at constant pressure."]}, "run_times": {"this_calculation": ["The learned potential PET-OMat, relaxation (10 atoms): 11 s on 4 vCPUs (AMD EPYC).", "The learned potential PET-OMat, relaxation, and quasi-harmonic phonons in supercells (10-atom unit cell): 65 s on 4 vCPUs (AMD EPYC).", "Together these used 5.1 vCPU-minutes."]}}